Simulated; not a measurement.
{"formula": "LaPS4", "space_group": "I4_1/acd", "property": "point defect", "of": {"defect": "Y on La's site", "site": ["La", "8a", 0, 0.25, 0.375]}, "method": {"name": "HSE06 supercell at one k-point, with the atoms held where r²SCAN+rVV10 left them after a search in PBEsol, and corrected for its size", "program": "VASP 6.6.1, with our DFT code for the band gap and the permittivities, and pydefect 0.10.1 for the correction", "known_error": "This sort of defect wasn't checked systematically, but donors' levels deeper than 0.1 eV were 0.3 eV from measured ones on average, and anion vacancies' 0.5 eV."}, "notes": ["Charges from +2 to −2 were calculated, in a supercell of 48 atoms whose images lie 11.0 Å apart. There, at one mean-value k-point, away from Γ, VASP relaxed 16 defect structures with PBEsol, and then, with r²SCAN+rVV10, the best at each charge that the defect held. A relaxation stops, often at its first step in the second functional, once it is predicted to gain under 4 meV more in the first or 8 meV in the second, and that gain is counted. One that runs out of steps may have up to 50 meV left. The size correction (after Kumagai and Oba) uses a static permittivity of 9.0 to 10.7 by axis. Of two sites it is on the one that is lowest at a charge of 0, by 0.02 eV in PBEsol. Its other charges were started only there, and on another site its levels may differ.", "An electron that might trap itself beside it wasn't sought.", "The remaining notes are on the crystal's structure and ground state.", "The gap in r²SCAN+rVV10 is typically 20 to 30% too narrow, by our tests."], "caution": "Some of these results are doubtful; see the notes after them.", "structure": {"origin_choice": 2, "cell": {"a": 11.003, "c": 19.516}, "sites": [["La", "8a", 0, 0.25, 0.375], ["La", "8b", 0, 0.25, 0.125], ["P", "16e", 0.0363, 0, 0.25], ["S", "32g", 0.0703, 0.0017, 0.8356], ["S", "32g", 0.095, 0.112, 0.0018]], "relaxed_in": "r²SCAN+rVV10", "starting_structure": "a calculated one from the Materials Project"}, "values": {"stable_charges": null, "transition_levels": null}, "ground_state": {"method": "r²SCAN+rVV10", "program": "our DFT code", "energy_above_hull_meV_per_atom": 0, "magnetic_order": "none"}, "notes_on_the_results": {"notes": ["VASP then ran HSE06 on three of the defect's structures and on the perfect cell, with the atoms held. Those are the states that were stable in r²SCAN or might become so, and the hybrid hasn't tested any other charge. The valence-band top is the perfect cell's highest level, moved by r²SCAN's step from its k-point to the true top, and the gap of 3.5 eV is HSE06's by our DFT code.", "Its levels in HSE06 aren't settled, since the study in r²SCAN, with self-interaction taken out, traps a hole on it, and the hybrid binds it less than that study does, and by under 0.6 eV if at all, on a structure from that study.", "Counting from the valence-band top, the study from r²SCAN+rVV10's energies, in the same gap, has (+1/0) at 0.37 eV. That study's energy at a charge of +1 isn't plain r²SCAN's, whose self-interaction tends to spread a carrier. The trapped hole's energy is taken from its orbital, as calculated in the same structure without that carrier. Not all of that study's levels are settled.", "These further numbers aren't settled. By HSE06's own states, at +2, +1 and 0, (+1/0) lies 0.10 eV above the valence-band top.", "The remaining notes are on the crystal's structure and ground state.", "Learned potentials relaxed some other structures of this formula and put them higher, and DFT didn't calculate them, so one may still be lower."]}, "run_times": {"this_property": ["Our DFT code, r²SCAN single point (48 atoms, 2×2×2 k-mesh): 24 s on 4 vCPUs (AMD EPYC).", "Our DFT code, r²SCAN single point (48 atoms, 32 k-points): 17 s on 16 vCPUs (AMD EPYC).", "Our DFT code, r²SCAN single point with band energies, 4 runs (48 atoms): from 15 s (2×2×2 k-mesh, bands at 11 k-points) to 32 s (2×2×2 k-mesh, bands at 32 k-points) on 16 vCPUs (AMD EPYC), summing to 81 s.", "Our DFT code, HSE06 single point with band energies (48 atoms, 9 k-points, bands at 2 k-points): 6.1 min on 32 vCPUs (AMD EPYC).", "Our DFT code, r²SCAN DFPT Γ-point phonons, permittivity and Born charges with their ground state (48 atoms, 16 k-points, further k-points of its own for the field's response): 2.8 min on 16 vCPUs (AMD EPYC).", "pydefect, finite-size charge corrections, 22 runs: 2 to 4 s each on 4 vCPUs (AMD EPYC), summing to 55 s.", "Its runs, timed or not, include those on the perfect crystal, and the semilocal search for the defect's structures."]}}